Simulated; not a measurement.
{"formula": "TiGeO4", "space_group": "P2_1/c", "property": "point defect", "of": {"defect": "Al on Ti's site"}, "method": {"name": "DD-RSH-CAM supercell at one k-point, with the atoms held where r²SCAN left them after a search in PBEsol, and corrected for its size", "program": "VASP 6.6.1, with our DFT code for the band gap and the permittivities, and pydefect 0.10.1 for the correction", "known_error": "Four deep acceptors' levels were 0.4 to 1.2 eV deeper than measured."}, "notes": ["Charges from +1 to −1 were calculated, in a supercell of 96 atoms whose images lie 10.7 Å apart. There, at one mean-value k-point, away from Γ, VASP relaxed nine defect structures with PBEsol, and then, with r²SCAN, the best at each charge that the defect held. A relaxation stops, often at its first step in the second functional, once it is predicted to gain under 4 meV more in the first or 8 meV in the second, and that gain is counted. One that runs out of steps may have up to 50 meV left. The size correction (after Kumagai and Oba) uses a static permittivity of 33 to 188 by axis.", "VASP then ran DD-RSH-CAM on three of the defect's structures and on the perfect cell, with the atoms held. Those are the states that were stable in r²SCAN or might become so, and the hybrid hasn't tested any other charge. The valence-band top is the perfect cell's highest level, moved by r²SCAN's step from its k-point to the true top, and the gap of 4.2 eV is DD-RSH-CAM's by our DFT code. DD-RSH-CAM's share of exact exchange falls from 100% at short range to 18% at long range, which is the inverse of the crystal's electronic permittivity, and is half way between at 0.3 Å. Where a band edge is made of d levels whose shell isn't full, DD-RSH-CAM's gap can be far too wide: by 1 to 3 eV in the monoxides from MnO to NiO (Liu et al., 2020, J. Phys.: Condens. Matter 32, 015502). In our tests it is 0.7 eV too wide in TiO₂, whose shell is empty, and in LiCoO₂, whose cobalt has no moment, it is 6.5 eV where HSE06 gives 4.2.", "This Al has no valence electron left to give once the defect's charge is −1, so at +1 the further holes are on the host's atoms. Only the nearest neighbours are listed, so longer bonds may be left out.", "The remaining notes are on the crystal's structure and ground state.", "The gap in r²SCAN is typically 20 to 30% too narrow, by our tests."], "caution": "Some of these results are doubtful; see the notes after them.", "structure": {"cell": {"a": 5.373, "b": 4.492, "c": 5.347, "beta": 113.47}, "sites": [["Ti", "2a", 0, 0, 0], ["Ge", "2d", 0.5, 0, 0.5], ["O", "4e", 0.1603, 0.1864, 0.3554], ["O", "4e", 0.3534, 0.7023, 0.6571]], "relaxed_in": "r²SCAN", "starting_structure": "a calculated one from the Alexandria database"}, "values": {"host_band_gap_eV": 4.22, "stable_charges": [1, 0, -1], "further_charges_may_be_stable": true, "transition_levels": [{"charges": "+1/0", "above_valence_band_eV": 0.24, "below_conduction_band_eV": 3.98}, {"charges": "0/-1", "above_valence_band_eV": 1.05, "below_conduction_band_eV": 3.18}]}, "ground_state": {"method": "r²SCAN", "program": "our DFT code", "energy_above_hull_meV_per_atom": 46, "magnetic_order": "none"}, "notes_on_the_results": {"notes": ["As the Fermi level rises through the gap, the defect's charge goes from +1 to 0, then −1. (+1/0) lies 0.24 eV above the valence-band top and 3.98 eV below the conduction-band bottom. (0/−1) lies 1.05 eV above the valence-band top and 3.18 eV below the conduction-band bottom.", "Counting from the valence-band top, the study from r²SCAN's energies, in HSE06's gap of 3.2 eV, has (0/−1) at 0.41 eV. That puts (0/−1) 2.81 eV below HSE06's conduction-band bottom. That study's energy at a charge of 0 isn't plain r²SCAN's, whose self-interaction tends to spread a carrier. The trapped hole's energy is taken from its orbital, as calculated in the same structure without that carrier.", "At a charge of −1, it has 6 O at 1.89 to 1.93 Å, where Ti had 6 O at 1.94 to 1.97 Å. At a charge of 0, with one unpaired electron and 78% of the atoms' spin on one O, it has 6 O at 1.87 to 2.01 Å, where Ti had 6 O at 1.94 to 1.97 Å. At a charge of +1, it has 6 O at 1.78 to 1.94 Å, where Ti had 6 O at 1.94 to 1.97 Å, and one O atom has moved 0.7 Å off its site, and two O have formed a bond of 1.53 Å.", "At a charge of +1, DD-RSH-CAM leaves a force of 1.3 eV/Å, net of any in the perfect cell, on an atom, so that state might gain up to some tenths of an eV by relaxing. With self-interaction taken out, the study in r²SCAN traps a hole 0.41 eV from the valence-band top, at a charge of 0. Methods can differ by half an eV or more on such a carrier, even on one structure.", "No starting structure put a second hole into the first one's distortion, so a state with two may lie lower than any here, which would deepen its level or add one."]}, "run_times": {"this_property": ["Our DFT code, r²SCAN DFPT permittivity and Born charges with their ground state (12 atoms, 120 k-points, further k-points of its own for the field's response): 22 s on 16 vCPUs (AMD EPYC).", "Our DFT code, RPA@r²SCAN dielectric matrix at one q-point with its ground state (12 atoms, 6 k-points, 1,062 empty bands, 150 eV screening cutoff): 11 s on 16 vCPUs (AMD EPYC).", "Our DFT code, DD-RSH-CAM single point (12 atoms, 90 k-points): 22 s on 16 vCPUs (AMD EPYC).", "Our DFT code, DD-RSH-CAM's screened stand-in single point with band energies (12 atoms, 90 k-points, bands at 1 k-point): 53 s on 16 vCPUs (Intel Xeon).", "Our DFT code, r²SCAN single point (12 atoms, 72 k-points): 7 s on 4 vCPUs (Intel Xeon).", "Our DFT code, HSE06 single point with band energies (12 atoms, 90 k-points, bands at 1 k-point): 43 s on 16 vCPUs (Intel Xeon).", "Our DFT code, r²SCAN single point with band energies (12 atoms, 160 k-points, bands at 4 k-points): 13 s on 4 vCPUs (Intel Xeon).", "Our DFT code, r²SCAN DFPT Γ-point phonons, permittivity and Born charges with their ground state (12 atoms, 120 k-points, further k-points of its own for the field's response): 38 s on 16 vCPUs (AMD EPYC).", "Our DFT code, r²SCAN DFPT Γ-point phonons with their ground state (12 atoms, 480 k-points): 62 s on 16 vCPUs (AMD EPYC).", "pydefect, finite-size charge corrections, 17 runs: 2 to 3 s each on 4 vCPUs, summing to 38 s.", "Its runs, timed or not, include those on the perfect crystal, and the semilocal search for the defect's structures."]}}